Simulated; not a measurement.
{"formula": "CaSc2Te4", "space_group": "Imma", "property": "band gap", "method": {"name": "HSE06, without phonons or spin–orbit coupling, but for the values that name the coupling", "program": "dft", "known_error": "In our tests on 27 semiconductors to which it gave under 1 eV, HSE06 missed the measured gap by 0.2 eV on average."}, "notes": ["The change that spin–orbit coupling makes to the gap is from HSE06 made self-consistent with it.", "In our tests on 16 gaps under 4 eV, HSE06 with the coupling was 0.2 eV narrower than measured on average, and it can be 1 eV narrower in an ionic crystal.", "The remaining notes are on the crystal's structure and ground state.", "The ground state's two gaps alone don't show whether spin–orbit coupling has inverted the bands."], "values": {"band_gap_eV": 0.87, "gap_type": "direct", "valence_top_at": "Γ", "conduction_bottom_at": "Γ", "least_direct_gap_eV": 0.87, "band_gap_with_spin_orbit_eV": 0.56, "least_direct_gap_with_spin_orbit_eV": 0.56}, "structure": {"cell": {"a": 8.496, "b": 8.587, "c": 11.879}, "sites": [["Ca", "4a", 0, 0, 0], ["Sc", "4b", 0, 0, 0.5], ["Sc", "4c", 0.25, 0.25, 0.25], ["Te", "8h", 0, 0.0107, 0.2575], ["Te", "8i", 0.2361, 0.25, 0.5008]], "relaxed_in": "r²SCAN+rVV10", "starting_structure": "a calculated one from the Alexandria database"}, "ground_state": {"method": "r²SCAN+rVV10", "program": "dft", "energy_above_hull_meV_per_atom": 27, "band_gap_eV": 0.46, "band_gap_with_spin_orbit_eV": 0.19, "magnetic_order": "none"}, "run_times": {"this_property": ["HSE06 single point with band energies, 2 runs (14 atoms): 28 s (3×3×3 k-mesh, bands at 2 k-points) and 33 s (48 k-points, bands at 1 k-point) on 16 vCPUs (AMD EPYC).", "HSE06 single point (14 atoms, 2×2×2 k-mesh): 13 s on 16 vCPUs (AMD EPYC).", "HSE06+SOC single point (14 atoms, 3×3×3 k-mesh): 86 s on 32 vCPUs (AMD EPYC).", "HSE06+SOC single point with band energies (14 atoms, 3×3×3 k-mesh, bands at 4 k-points): 2.4 min on 32 vCPUs (AMD EPYC).", "Together these used 2.4 vCPU-hours."]}}